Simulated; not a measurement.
{"formula": "MoN", "space_group": "P6_3mc", "property": "relaxed structure and ground state", "method": {"name": "r²SCAN0", "program": "dft", "in_general": "The crystal is relaxed with density functional theory in a plane-wave PAW code, using r²SCAN0, a hybrid of r²SCAN with a quarter of exact exchange, with spin. DFT starts from a learned potential's guess (PET-MAD or PET-OMat) where that lies near the starting structure, and from the starting structure too where the guess goes far. A few collinear magnetic orders are tried wherever a moment survives, and the relaxation keeps the starting symmetry unless such an order lowers it. All this is at 0 K, for perfectly ordered crystals, without zero-point energy, spin–orbit coupling, a Hubbard U or long-range dispersion forces. Here r²SCAN relaxes each crystal first and searches its magnetic orders. r²SCAN0 then relaxes it again on a coarser k-mesh, and its energy is corrected to the usual mesh by the change that r²SCAN shows between the two. In HSE06, where we tested it, that leaves an error of about 2 meV per atom in an insulator, and up to 20 in a metal. Where both functionals give a crystal no moments and a gap of over 0.15 eV, and r²SCAN shows that the coarser mesh displaces its structure, that is corrected in the same way."}, "notes": ["r²SCAN0 began from r²SCAN's result, and ran on a coarser k-mesh. Its energy is corrected to the usual mesh by the change that r²SCAN shows between the two, which in a metal leaves it uncertain by 5 to 20 meV per atom."], "caution": "Some of these results are doubtful; see the notes after them.", "values": {"volume_Å3_per_atom": 9.91, "density_g_per_cm3": 9.22, "formation_energy_eV_per_atom": -0.454, "band_gap_eV": 0.0, "magnetic_order": "ferrimagnetic", "net_spin_moment_μB_per_formula_unit": 0.1, "largest_atomic_spin_moment_μB": 0.65}, "structure": {"cell": {"a": 5.728, "c": 5.578}, "sites": [["Mo", "2a", 0, 0, 0], ["Mo", "6c", 0.484, 0.516, 0.0013], ["N", "2b", "1/3", "2/3", 0.7259], ["N", "6c", 0.1666, 0.8334, 0.2572]], "relaxed_in": "r²SCAN0", "starting_structure": "a measured one from the Crystallography Open Database", "before_relaxation": {"space_group": "P6_3mc", "cell": {"a": 5.737, "c": 5.619}, "sites": [["Mo", "2a", 0, 0, 0], ["Mo", "6c", 0.4885, 0.5115, 0], ["N", "2b", "1/3", "2/3", 0.73], ["N", "6c", 0.1676, 0.8324, 0.2575]]}}, "measured": ["Measured at an unlisted temperature: a = 5.737 Å and c = 5.619 Å (Bull et al., Journal of Solid State Chemistry 177, 1488, 2004; COD 1532798). The relaxed volume is 1.0% smaller. In the measured cell, the relaxed fractional coordinates put every atom within 0.05 Å of its measured place."], "notes_on_the_results": {"notes": ["Relaxed MoN: space group P6_3mc, 16 atoms in the primitive cell, 9.91 Å³ per atom, 9.22 g/cm³", "Neighbours: Mo1 has 6 N (3 at 2.14 and 3 at 2.19 Å) and 8 Mo (2 at 2.79 and 6 at 2.87 Å) [MoN₆ octahedron, angles 82 to 97°]. Mo2 has 6 N at 2.13 to 2.21 Å and 8 Mo at 2.59 to 3.14 Å [MoN₆ octahedron, angles 81 to 105°]. N1 has 6 Mo (3 at 2.14 and 3 at 2.20 Å). N2 has 6 Mo at 2.13 to 2.21 Å.", "Formation energy: −0.454 eV per atom, from bcc Mo (space group Im-3m) and N₂ molecules.", "Magnetism: ferrimagnetic, with a net moment of 0.10 μB per formula unit (μ₀M = 0.060 T). The moments within atomic spheres, whose radii are about 0.4 of each atom's shortest bond and so grow with it, are Mo1 −0.65, Mo2 0.30 μB. r²SCAN gives smaller moments or none. These came from a start with parallel high spins in r²SCAN0, which ended 13 meV per atom below its run from r²SCAN's state, before any atom moved. Opposed spins of that size weren't tried, so they may lie lower.", "A second start, from d or f orbitals that a U had ordered, didn't converge. So a lower state with a gap may have been missed, which can lie 0.1 eV per atom or more below this one.", "r²SCAN had relaxed the crystal to 10.04 Å³ per atom.", "Band gap (r²SCAN0): none, so it is a metal. The run keeps the crystal's symmetry, so it would miss a gap that needs orbitals or charges to order."], "on_the_method": {"caveats": ["A second start, from d or f orbitals that a U had ordered, didn't converge. So a lower state with a gap may have been missed, which can lie 0.1 eV per atom or more below this one."]}}, "run_times": {"this_calculation": ["r²SCAN single point, 8 runs (16 atoms): from 6 s (252 k-points, light settings) to 26 s (9×9×9 k-mesh) on 4 vCPUs, summing to 2.0 min.", "r²SCAN single point, 2 runs (16 atoms, 9×9×9 k-mesh, spin-polarised): 12 to 13 s each on 16 vCPUs (AMD EPYC).", "r²SCAN relaxation (16 atoms, 7×7×7 k-mesh, 8 steps): 8 s on 16 vCPUs (AMD EPYC 9R45).", "r²SCAN relaxation (16 atoms, 9×9×9 k-mesh, 8 steps): 49 s on 4 vCPUs (Intel Xeon 6975P-C).", "r²SCAN+U single point, 4 runs (16 atoms, spin-polarised): from 27 s (4×4×4 k-mesh) to 74 s (252 k-points, light settings) on 4 vCPUs (AMD EPYC), summing to 3.5 min.", "r²SCAN+U single point, 3 runs (32 atoms, spin-polarised, light settings): from 78 s (126 k-points) to 13 min (144 k-points) on 16 vCPUs, summing to 18 min.", "r²SCAN+U single point, 10 runs (16 atoms): from 8 s (252 k-points, light settings) to 22 s (252 k-points, spin-polarised, light settings) on 4 vCPUs (AMD EPYC), summing to 2.4 min.", "r²SCAN+U single point, 3 runs (spin-polarised): from 20 s (32 atoms, 144 k-points, light settings) to 63 s (16 atoms, 9×9×9 k-mesh) on 16 vCPUs (AMD EPYC), summing to 1.9 min.", "r²SCAN+U search for the lowest filling of the orbitals (16 atoms, 3×3×3 k-mesh, spin-polarised, light settings): 2.0 min on 4 vCPUs (AMD EPYC).", "r²SCAN0 single point, 3 runs (16 atoms, 5×5×5 k-mesh): from 60 s to 11 min (spin-polarised) on 16 vCPUs (AMD EPYC), summing to 14 min.", "PBEsol+U single point (16 atoms, 3×3×3 k-mesh, spin-polarised): 8 s on 4 vCPUs (AMD EPYC).", "PBEsol+U search for the lowest filling of the orbitals (16 atoms, 3×3×3 k-mesh, spin-polarised, light settings): 2.2 min on 4 vCPUs (AMD EPYC).", "PBEsol+U single point, 5 runs (16 atoms, 3×3×3 k-mesh, spin-polarised): 8 to 16 s each on 4 vCPUs (AMD EPYC), summing to 65 s.", "r²SCAN0 single point, with its SCF unconverged, 2 runs (16 atoms, 5×5×5 k-mesh, spin-polarised): 2.1 to 9.2 min each on 16 vCPUs.", "r²SCAN0 relaxation, 2 runs (16 atoms, 5×5×5 k-mesh): 7.6 min (7 steps) and 20 min (spin-polarised, 6 steps) on 16 vCPUs.", "Together these used 20 vCPU-hours."]}}